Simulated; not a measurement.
{"formula": "Rb2HgPb", "space_group": "Cmcm", "property": "orbital make-up of the electronic states", "method": {"name": "r²SCAN, with Löwdin's projections of the states", "program": "our DFT code", "known_error": "In our tests on 61 crystals, our DFT code and VASP agreed within 0.05 eV on a centre and 1 point on a share nine times in ten, but another choice of orbitals often changes a share by 10 to 60% of itself, and typically moves a centre by 0.1 eV, or by 0.3 for an early metal's d and 0.7 for a metal's p."}, "notes": ["Our DFT code projects the states on free atoms' orbitals, made orthogonal by Löwdin's method, and our own script averages over energy, so counts and shares are approximate.", "A shell's centre is the mean energy of the middle 80% of its filled states, over all its element's atoms, and its marks are the means around their 10% and 90% points. Its count includes its share of the bonds, so a formally empty shell has one too.", "Energies are from the valence-band top, and states are counted down to −17 eV. A shell may have gaps between its marks, so its centre is a mean and needn't be a level. Weight in a distant band can pull a mark far out, and the centre too.", "The shares of the highest filled and the lowest empty state are means over any states that are degenerate with them. Those within 0.3 eV can differ, since a flatter band nearby can outweigh that state.", "These states are calculated without spin–orbit coupling, which would split Hg 5d, Pb 6p and Rb 4p.", "The remaining notes are on the crystal's structure and ground state.", "Without spin–orbit coupling, the gap in r²SCAN of a compound of Pb, Bi or Po can be far wider than the real one, as it is in PbTe and Bi₂Te₃."], "caution": "Some of these results are doubtful; see the notes after them.", "values": {"filled_shells": {"Rb 4p": {"electrons_per_atom": 6.0, "centre_eV": -12.83, "lower_mark_eV": -13.0, "upper_mark_eV": -12.7}, "Hg 5d": {"electrons_per_atom": 9.9, "centre_eV": -7.27, "lower_mark_eV": -7.7, "upper_mark_eV": -7.0}, "Pb 6s": {"electrons_per_atom": 1.8, "centre_eV": -8.06, "lower_mark_eV": -9.3, "upper_mark_eV": -4.7}, "Pb 6p": {"electrons_per_atom": 3.7, "centre_eV": -1.08, "lower_mark_eV": -4.3, "upper_mark_eV": -0.3}}, "shares_within_0.3_eV_of_the_valence_band_top_percent": {"Pb 6p": 79, "Hg 5d": 1, "the rest": 20}, "shares_within_0.3_eV_of_the_conduction_band_bottom_percent": {"Pb 6p": 17, "Pb 6s": 1, "the rest": 82}, "shares_of_the_highest_filled_state_percent": {"Pb 6p": 86, "Hg 5d": 2, "the rest": 12}, "shares_of_the_lowest_empty_state_percent": {"Pb 6p": 18, "the rest": 82}}, "structure": {"cell": {"a": 11.489, "b": 8.51, "c": 7.037}, "sites": [["Rb", "8g", 0.1697, 0.3381, 0.25], ["Hg", "4a", 0, 0, 0], ["Pb", "4c", 0, 0.7344, 0.25]], "relaxed_in": "r²SCAN", "starting_structure": "a calculated one from the Alexandria database"}, "ground_state": {"method": "r²SCAN", "program": "our DFT code", "energy_above_hull_meV_per_atom": 6, "magnetic_order": "none"}, "notes_on_the_results": {"notes": ["The highest energy at which Rb 4p holds most of the states is −12.66 eV, and the next band begins 3.20 eV above that.", "The rest of the states lies in shells that aren't named, such as most elements' outer s, or in no orbital, as between the atoms. At the conduction-band bottom it is so large that the named shells are a poor description. Most metals' empty p shells aren't projected on, so their neighbours' counts and shares take in part of that weight."]}, "run_times": {"this_property": ["Our DFT code, r²SCAN single point with density of states (8 atoms, 100 k-points, 8×8×8 k-mesh for the density of states): 19 s on 16 vCPUs (Intel Xeon)."]}}